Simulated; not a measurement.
{"formula": "Ba6Rh2IBr3", "space_group": "C2/m", "property": "relaxed structure and formation energy", "method": {"name": "r²SCAN+rVV10", "program": "dft"}, "notes": ["A learned potential took the relaxation's first steps, and DFT finished it. No distortion of lower symmetry was looked for, except any that an order of spins or orbitals brings, so the crystal may be unstable against one.", "The values with spin–orbit coupling rest on a further run, with no atom moved. All the others leave it out.", "The hull is built from a list of measured and predicted phases of these elements, in the same method. Most of those were relaxed by a learned potential and then loosely by DFT, which in a few left the potential's cell as it was.", "In our tests the cohesive energies of 22 transition metals missed by 0.4 eV per atom on average, and a compound carries its elements' errors in proportion.", "The states at the Fermi level are averaged over about 0.1 eV.", "A label such as Ba1 counts that element's sites, in the structure's order.", "The formation energy is relative to bcc Ba, fcc Rh, solid I₂ and solid Br₂.", "Our list of phases has no other structure of this formula, so none was compared."], "structure": {"cell": {"a": 20.364, "b": 4.503, "c": 9.916, "beta": 103.59}, "sites": [["Ba", "4i", 0.1758, 0, 0.5652], ["Ba", "4i", 0.1783, 0, 0.1273], ["Ba", "4i", 0.474, 0, 0.726], ["Rh", "4i", 0.3381, 0, 0.6684], ["I", "2a", 0, 0, 0], ["Br", "2c", 0, 0, 0.5], ["Br", "4i", 0.3474, 0, 0.1637]], "relaxed_in": "r²SCAN+rVV10", "before_relaxation": {"source": "a calculated one from the Alexandria database", "space_group": "C2/m", "cell": {"a": 20.939, "b": 4.592, "c": 10.129, "beta": 104.31}, "sites": [["Ba", "4i", 0.1769, 0, 0.5635], ["Ba", "4i", 0.1782, 0, 0.1321], ["Ba", "4i", 0.4755, 0, 0.7267], ["Rh", "4i", 0.334, 0, 0.6649], ["I", "2a", 0, 0, 0], ["Br", "2c", 0, 0, 0.5], ["Br", "4i", 0.3447, 0, 0.1605]]}}, "values": {"formation_energy_eV_per_atom": -1.34, "energy_above_hull_meV_per_atom": 5, "cohesive_energy_eV_per_atom": 3.91, "band_gap_eV": 0.0, "states_at_fermi_level_per_eV_per_atom": 0.56, "unenhanced_sommerfeld_coefficient_mJ_per_K2_per_mol_of_atoms": 1.31, "density_g_per_cm3": 5.25, "volume_Å3_per_atom": 36.83, "magnetic_order": "none", "formation_energy_with_spin_orbit_eV_per_atom": -1.334, "band_gap_with_spin_orbit_eV": 0.0, "states_at_fermi_level_with_spin_orbit_per_eV_per_atom": 0.56, "dimensions_of_bonding": 3, "is_polar": false, "nearest_neighbours_Å": {"Ba–Rh": 2.69, "Ba–Br": 3.31, "Ba–I": 3.47}, "neighbours": {"Ba1": "3 Rh (2 at 3.19 and 1 at 3.22 Å) and 3 Br (1 at 3.49 and 2 at 3.62 Å)", "Ba2": "2 Rh at 3.10 Å, 3 Br (1 at 3.38 and 2 at 3.60 Å) and 1 I at 3.55 Å", "Ba3": "1 Rh at 2.69 Å, 3 Br (2 at 3.31 and 1 at 3.54 Å) and 2 I at 3.47 Å", "Rh": "6 Ba (1 at 2.69 and 5 at 3.10 to 3.22 Å) [octahedron, uneven bonds, angles 82 to 97°]", "I": "6 Ba (4 at 3.47 and 2 at 3.55 Å) [IBa₆ octahedron, angles 77 to 103°]", "Br1": "6 Ba (4 at 3.31 and 2 at 3.49 Å) [BrBa₆ octahedron, angles 79 to 101°]", "Br2": "6 Ba at 3.38 to 3.62 Å [BrBa₆ octahedron, angles 77 to 101°]"}, "lowest_mixture_of_other_formulas": [{"formula": "Ba3RhBr2", "space_group": "Immm", "share_of_atoms": 0.75, "formation_energy_eV_per_atom": -1.396, "structure_is_from": "Alexandria"}, {"formula": "Ba3RhI2", "space_group": "C2/m", "share_of_atoms": 0.25, "formation_energy_eV_per_atom": -1.193, "structure_is_from": "Alexandria"}], "energy_above_that_mixture_meV_per_atom": 5}, "notes_on_the_results": {"notes": ["Through its 3 Br, Ba1 shares edges with 3 Ba, and corners with 9 Ba (Ba–Br–Ba 77 to 180°). Through its 1 I and 3 Br, Ba2 shares edges with 5 Ba, and corners with 10 Ba (Ba–I/Br–Ba 77 to 180°). Through its 2 I and 3 Br, Ba3 shares edges with 8 Ba, and corners with 9 Ba (Ba–Br/I–Ba 77 to 180°). That count leaves out Rh.", "No lower state came from starting with parallel or opposed spins. The first, coarse run had moments, which died in the relaxation."], "on_the_method": {"known_error": "On compounds with a large volume per atom in our tests, it missed measured formation enthalpies by 0.06 eV per atom and volumes by 1.7% on average. Its competing phases and elements may have used any of our builds. Put on one zero, their energies agreed within 0.13 meV per atom in nine of ten, but about one magnetic run in fifty ended in another state."}}, "run_times": {"relaxation_and_ground_state": ["The learned potential PET-MAD, first guess at the structure, which DFT may not use (12 atoms): 15 s on 4 vCPUs (AMD EPYC).", "r²SCAN+rVV10 single point (12 atoms, 25 k-points, spin-polarised): 10 s on 4 vCPUs (AMD EPYC).", "r²SCAN+rVV10 single point, 8 runs (light settings): from 7 s (12 atoms, 120 k-points) to 54 s (24 atoms, 48 k-points, spin-polarised) on 16 vCPUs (Intel Xeon), summing to 3.5 min.", "r²SCAN+rVV10 relaxation, 3 runs (12 atoms): from 43 s (192 k-points, 3 steps) to 1.9 min (96 k-points, spin-polarised, 7 steps) on 16 vCPUs (Intel Xeon), summing to 4.3 min.", "r²SCAN+rVV10 single point with band energies (12 atoms, 108 k-points, bands at 168 k-points): 38 s on 16 vCPUs (Intel Xeon).", "r²SCAN+rVV10 single point with density of states (12 atoms, 60 k-points, 480-point k-mesh for the density of states): 25 s on 16 vCPUs (Intel Xeon).", "r²SCAN+rVV10+SOC single point with density of states (12 atoms, 60 k-points, 480-point k-mesh for the density of states): 90 s on 16 vCPUs (Intel Xeon).", "Together these used 2.8 vCPU-hours."]}}